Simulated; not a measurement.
{"step": "Co(CH3N(CH2)CH2CH2N(CH3)CH3)* → Co* + CH3N(CH2)CH2CH2N(CH3)CH3*", "covered_by": "I*, 2 in the cell, or 2.2 a nm²", "face": "CoAl(110)", "about": "Part of a network of reactions for the thermal atomic layer deposition of CoAl on itself. The slab was cut from the crystal at rev-vdW-DF2's lattice (a = 2.839 Å), and is 6.2 Å thick, with its lowest 50% of atoms held and Al and Co outermost. It's the face that NiAl and RhAl have lowest in rev-vdW-DF2, and its surface energy is 5% above that of CoAl's own lowest, (210), at the middle of the film's range of chemical potentials. In rev-vdW-DF2's tests of this slab with Cl, CO and an adatom, a finer k-mesh than the energies' moved an energy of adsorption by up to 0.02 eV (0.8%), a wider cell (where the site was the same) by 0.006 eV (0.3%), and more held layers by 0.04 eV (1.9%), where the percentages are of those energies' mean size. The clean slab has no moment in rev-vdW-DF2, but r²SCAN+rVV10 has a magnetic state that is 41 meV an atom lower, which isn't used.", "method": "Plane-wave PAW DFT in our DFT code. rev-vdW-DF2 made the structures and vibrations, from starts that learned potentials proposed, and r²SCAN+rVV10, optB88-vdW and RPBE are single points on those structures. optB88-vdW is close kin to rev-vdW-DF2, so their agreement shows little. RPBE has no dispersion, so it binds large fragments too weakly, to the slab and to each other. A star marks what is adsorbed. Energies are electronic, with no zero-point energy unless they say so. PET-MAD ran with D3 dispersion. The slab is Al32Co32, with its lowest 32 atoms held, in a cell of 0.91 nm² by 25 Å, with a dipole correction. Its k-mesh is 2×2 shifted for structures and 3×3 shifted for energies, which are extrapolated from a Gaussian smearing of 0.2 eV. Each energy had a search for lower electronic states. rev-vdW-DF2's also tested for a magnet, and the other methods have spin only where it found one. In a bond or a structure the slab's atoms are marked (s) and the layer's (l), and z is from the slab's highest atom under the layer alone. Atoms count as bonded within 1.22 times the sum of their covalent radii plus 0.1 Å, and hollows of different stacking aren't told apart. Wavenumbers are with the slab held still, so by the reduced mass the stretch of a bond to one of its atoms is too low, by up to about half where that atom is much the lighter. The layer is held still too, so the stretch of a heavy atom's bond to one of its light atoms can be several times too low. The layer's copies are spectators, and whatever the equation names is added to them. Every structure has that same count, which stay whole on the slab but are arranged anew, and its energy is taken against the layer alone, as its own search arranged it, which needn't be the lowest way. What is added can squeeze the spectators into the rest of a small cell, which can cost more than on a wide face at this coverage. Only a metal atom that is added, bare or in a complex, may bond to spectators, and not if one of its ligands is their like. Any other bond to one counts as another species, and so as another step. Whether such a layer would form, or last at a process's temperature, isn't tested here. Each reactant and product is at its lowest found, in a cell of its own with the whole layer.", "the_layer_alone_in_rev-vdW-DF2": {"copies_by_their_bonds": {"I to 2 Al and 2 Co": 2}}, "search": "The learned potential PET-MAD began 32 scans, tried tops in 112 further arrangements of the spectators, and refined the lowest. DFT tried 2 of its lowest paths, and a lower one may exist. Moves between sites, of the spectators too, are taken to be faster than the step.", "known_errors": ["Against 15 barriers of small molecules on Ru, Rh, Ir and NiAl, derived from measurements (three are those of functionals that match molecular beams, one of them RPBE), the mean absolute error was 0.41 eV (46% of the mean size) in rev-vdW-DF2, 0.50 (55%) in r²SCAN+rVV10, 0.35 (39%) in optB88-vdW and 0.16 (18%) in RPBE. On average rev-vdW-DF2 put the 7 from the gas 0.56 eV (77%) too low, the 5 splittings on the surface 0.29 eV (31%) too low and the 3 recombinations 0.28 eV (22%) too high. In rev-vdW-DF2, 29 differences between them of over 0.2 eV (0.87 on average) were 58% off, and 86% had the right sign. So rev-vdW-DF2 missed our pass mark (0.2 eV and 25%, with differences under 50% off and 85% right in sign). RPBE met it. Trends between faces are barely tested. No measured case had a halogen, a precursor or a large ligand, or was on Mo or a silicide.", "In all 26 whole reactions that were checked against tabulated enthalpies (of metal halides, carbonyls and RuO₄), all four methods put the way from the gaseous precursor to the film too far uphill, by a mean 1.6 to 1.9 eV a molecule (47% to 57% of the mean size). Their spread doesn't show this error, and how it's shared among the steps is unknown.", "That check is of clean faces. Among spectators only two values were checked, water's binding among O on Ru and CO's barrier to burning among O on Rh (with 0.44 of a layer, against the measured 0.5), and the mean absolute error was 0.18 eV (20% of the mean size) in rev-vdW-DF2, 0.33 (37%) in r²SCAN+rVV10, 0.18 (21%) in optB88-vdW and 0.27 (30%) in RPBE. These are too few for a pass.", "A lower arrangement may exist. A fragment that is no step's reactant has seldom had such a start.", "Of 161 random states and tops on covered faces, a search twice as long from another seed found one lower by over 0.1 eV for 29 (18%), by 1.12 eV at most, and only a higher one for 25. It found one for 1 of the 2 that had none.", "In 14 random cases with no spin in the narrower cells, VASP's r²SCAN+rVV10 gave the saddles' heights over their two ends within 0.008 eV of this program's on average (1.0% of their mean size), and 0.04 eV at worst."], "outcome": "On the lowest proposed path DFT couldn't converge this step's saddle, so the barrier is only an estimate, which may be too high or too low. The top is no stationary point: DFT relaxed it with its reacting coordinates held where PET-MAD's path was highest, and with springs on any other bond within the adsorbate that was about to part. ", "top_above_the_reactants_eV": {"clean": {"rev-vdW-DF2": 1.47, "r²SCAN+rVV10": 1.78, "optB88-vdW": 1.42, "RPBE": 1.3}}, "top_above_the_products_eV": {"clean": {"rev-vdW-DF2": 1.02, "r²SCAN+rVV10": 1.05, "optB88-vdW": 0.94}}, "reaction_energy_eV": {"covered": {"rev-vdW-DF2": 0.48, "optB88-vdW": 0.53, "signs": "agree"}, "clean": {"rev-vdW-DF2": 0.44, "optB88-vdW": 0.48, "RPBE": 0.57}}, "in_rev-vdW-DF2": {"apart": {"Co(CH3N(CH2)CH2CH2N(CH3)CH3)*": "Co to 2 Al and 2 Co; C to 1 Al and 2 Co; H to 1 Co", "Co*": "Co to 2 Al and 2 Co", "CH3N(CH2)CH2CH2N(CH3)CH3*": "C to 1 Al and 2 Co; H to 1 Co; N to 1 Al"}, "at_the_top": {"bonds_to_the_slab_Å": {"Co1–Co(s)": [2.3], "Co1–Al(s)": [2.32, 2.35], "C2–Co(s)": [2.11, 2.12], "C2–Al(s)": [2.29], "H3–Co(s)": [1.82], "N5–Co(s)": [2.03]}, "own_bonds_Å": {"C2–H3": 1.15, "C2–N5": 1.47, "N5–C6": 1.48, "N5–C10": 1.5, "C10–C13": 1.52, "C13–N16": 1.46, "N16–C17": 1.46, "N16–C21": 1.45}, "bader_charge_e": -0.96, "bader_charges_e": {"Co1": -0.53, "C2": -0.2, "N5": -0.94, "C6": 0.3, "C10": 0.26, "C13": 0.34, "N16": -0.95, "C17": 0.34, "C21": 0.32}, "work_function_eV": {"the_layer_alone": 4.75, "with_it": 3.31}, "moment_of_the_cell_μB": 2.77, "wavenumbers_cm-1": "46 53 82 100 105 119 148 151 159 206 221 238 246 268 298 322 332 385 391 448 465 523 576 671 732 777 889 920 958 1018 1028 1040 1060 1070 1096 1116 1127 1153 1171 1214 1246 1268 1305 1312 1340 1355 1366 1395 1401 1407 1410 1422 1429 1435 1439 1446 1457 2408 2743 2778 2810 2818 2846 2900 2928 2940 2955 2967 3003 3013 3023 3075", "to_the_nearest_spectators_Å": ["Co1–I(l) 2.66", "H9–I(l) 2.87"]}}, "notes": ["On the clean face, the saddle's mode hardly changes the reacting Co–N distance, so it's mainly another motion, such as a turn, a slide or an approach to the slab."], "doubts": ["Some of these results are doubtful; see the notes after them."], "notes_on_the_results": {"doubts": ["Co(CH3N(CH2)CH2CH2N(CH3)CH3)* has a moment, but r²SCAN+rVV10 would make the whole slab a magnet. So that method ran without spin, and its energy includes rev-vdW-DF2's change with spin, of -0.61 eV.", "Co(CH3N(CH2)CH2CH2N(CH3)CH3)* on the clean face has a moment, but r²SCAN+rVV10 would make the whole slab a magnet. So that method ran without spin, and its energy includes rev-vdW-DF2's change with spin, of -0.53 eV.", "Co* has a moment, but r²SCAN+rVV10 would make the whole slab a magnet. So that method ran without spin, and its energy includes rev-vdW-DF2's change with spin, of -0.73 eV.", "Co* on the clean face has a moment, but r²SCAN+rVV10 would make the whole slab a magnet. So that method ran without spin, and its energy includes rev-vdW-DF2's change with spin, of -0.68 eV.", "Co* on the clean face has a moment in RPBE that differs from rev-vdW-DF2's by over 2 μB, so that energy may include the slab's own magnetism.", "Co* on the clean face had the program's warning on its electronic state: unconfirmed state.", "The top has a moment, but r²SCAN+rVV10 would make the whole slab a magnet. So that method ran without spin, and its energy includes rev-vdW-DF2's change with spin, of -0.35 eV.", "The clean face's top has a moment, but r²SCAN+rVV10 would make the whole slab a magnet. So that method ran without spin, and its energy includes rev-vdW-DF2's change with spin, of -0.59 eV.", "The clean face's top had the program's warning on its electronic state: unconfirmed state."]}, "run_times": ["a search for a fragment's layers with the learned potential PET-MAD (74 atoms): 1,195 s on 16 vCPUs (AMD EPYC).", "anneals by molecular dynamics, and relaxations with a learned potential, and not DFT (66 atoms): 81 s on one shared H100.", "relaxations with a learned potential, and not DFT (66 atoms): 1 s on one shared H100.", "rev-vdW-DF2 relaxation of a slab in our DFT code, 5 runs (66 atoms): 41 to 53 s each on 16 vCPUs (AMD EPYC).", "rev-vdW-DF2 single point on a slab in our DFT code, with a search for lower electronic states, 5 runs (66 to 90 atoms): 15 to 1,340 s each on 16 vCPUs (AMD EPYC, Intel Xeon).", "a search for a fragment's poses with the learned potential PET-MAD (88 atoms): 568 s on 16 vCPUs (AMD EPYC).", "a search for a step's saddles with the learned potential PET-MAD, 2 runs (88 to 90 atoms): 1,660 to 2,697 s each on 16 vCPUs (AMD EPYC, Intel Xeon).", "a search for a fragment's poses among spectators with the learned potential PET-MAD (90 atoms): 480 s on 16 vCPUs (Intel Xeon).", "rev-vdW-DF2 search for a saddle and its ends in our DFT code, with the learned potential PET-MAD choosing the steps (90 atoms): 6,497 s on 16 vCPUs (Intel Xeon).", "r²SCAN+rVV10 single point on a slab in our DFT code, with a search for lower electronic states, 2 runs (66 to 90 atoms): 76 to 83 s each on 16 vCPUs (AMD EPYC).", "optB88-vdW single point on a slab in our DFT code, with a search for lower electronic states, 2 runs (66 to 90 atoms): 35 to 1,078 s each on 16 vCPUs (AMD EPYC, Intel Xeon).", "RPBE single point on a slab in our DFT code, with a search for lower electronic states, 2 runs (66 to 90 atoms): 45 to 343 s each on 16 vCPUs (AMD EPYC, Intel Xeon).", "rev-vdW-DF2 force constants of an adsorbate by finite differences in our DFT code, 4 runs (90 atoms): 558 to 1,122 s each on 16 vCPUs (AMD EPYC, Intel Xeon)."]}